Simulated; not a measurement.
{"formula": "ZrAl", "space_group": "Cmcm", "property": "surface energy and work function", "of": {"face": "(0 0 1)", "termination": "ZrAl, with ZrAl at 2.14 Å beneath it as cut"}, "method": {"name": "r²SCAN on a slab", "program": "dft", "known_error": "In our r²SCAN tests, work functions were 0.2 eV too low on average and up to 0.7 (37 faces of 16 crystals), and five elements' mean surface energies within 21% of measurement; compounds' are untested."}, "notes": ["The surface stress is rough: in our test on one face of a metal, it went from 0.8 to 1.9 N/m with the mesh and the thickness.", "The cut breaks 21.8 Zr–Al (2.89 Å), 10.9 Zr–Zr (3.37 Å) and 5.4 Al–Al (2.64 Å) bonds per nm², for the two new faces together.", "The slab is bare and stoichiometric. A learned potential (PET-OMat) chose its cut and starting positions, from which r²SCAN relaxed it. A reconstruction may have been missed, and no other thickness was tried."], "caution": "The crystal's structure or ground state is in some doubt; see the notes after the results.", "structure": {"cell": {"a": 3.369, "b": 10.904, "c": 4.274}, "sites": [["Zr", "4c", 0, 0.1592, 0.25], ["Al", "4c", 0, 0.4289, 0.25]], "relaxed_in": "r²SCAN", "starting_structure": "a calculated one from the Materials Project", "slab": {"atoms": 16, "thickness_A": 17.1, "surface_cell": {"a": 3.37, "b": 5.71, "gamma": 107.2}}}, "values": {"surface_energy_J_per_m2": 1.82, "work_function_eV": 3.83, "tensile_surface_stress_averaged_over_directions_N_per_m": 2.0, "outer_atoms_move_out_from_slab_middle_A": {"Zr": -0.16, "Al": 0.09}}, "ground_state": {"method": "r²SCAN", "program": "dft", "energy_above_hull_meV_per_atom": 22, "magnetic_order": "none"}, "notes_on_the_results": {"notes": ["The remaining notes are on the crystal's structure and ground state.", "Learned potentials relaxed some other structures of this formula and put them higher, and DFT didn't calculate them, so one may still be lower."]}, "run_times": {"this_property": ["The learned potential PET-OMat, first guess at the structure, which DFT may not use (4 atoms): 8 s on 4 vCPUs (Intel Xeon).", "The learned potential PET-OMat, screening and relaxations of candidate slabs, 4 runs (at most 112 atoms): from 20 s (1 face) to 66 s (12 faces) on 16 vCPUs, summing to 2.3 min.", "r²SCAN relaxation in a fixed cell, 3 runs (cell with vacuum): from 10 s (12 atoms, 99 k-points, 4 steps) to 29 s (20 atoms, 66 k-points, 4 steps) on 16 vCPUs (AMD EPYC), summing to 51 s.", "r²SCAN single point, 3 runs (cell with vacuum): from 11 s (12 atoms, 221 k-points) to 32 s (20 atoms, 136 k-points) on 16 vCPUs (AMD EPYC), summing to 60 s.", "r²SCAN single point, 3 runs (4 atoms): from 25 s (2,652 k-points) to 42 s (2,720 k-points) on 4 vCPUs (AMD EPYC), summing to 93 s.", "Together these used 73 vCPU-minutes.", "These runs were for 3 cuts of its faces together."]}}